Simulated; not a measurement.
{"formula": "Ba2TiGe2O8", "space_group": "P4bm", "property": "point defect", "of": {"defect": "O vacancy", "site_is_one_of": [["O", "2a", 0, 0, 0.7568], ["O", "2b", 0.5, 0, 0.3414], ["O", "4c", 0.3729, 0.8729, 0.7972], ["O", "8d", 0.0806, 0.1985, 0.3296]]}, "method": {"name": "r²SCAN supercell at one k-point, searched from several starting structures in PBEsol, corrected for its size, and set against HSE06's band edges", "program": "VASP 6.6.1, with our DFT code for the band edges and the permittivity, and pydefect 0.10.1 for the correction", "known_error": "Seven anion vacancies' levels were 0.6 eV from measured ones on average; formation energies were 0.5 eV off for Schottky and Frenkel pairs, nearly all in halides, and a like calculation of neutral oxygen vacancies was 0.8 eV off."}, "notes": ["The remaining notes are on the crystal's structure and ground state.", "A measured crystal that otherwise matches it is reported with a distortion to a lower symmetry, which the calculated one lacks.", "In a wide-gap oxide of Ti, V, Nb, Ta, Mo or W, the gap in r²SCAN is typically 0 to 15% below the measured edge of absorption, by our tests."], "caution": "Some of these results are doubtful; see the notes after them.", "structure": {"cell": {"a": 8.762, "c": 5.365}, "sites": [["Ba", "4c", 0.172, 0.672, 0], ["Ti", "2a", 0, 0, 0.4425], ["Ge", "4c", 0.3681, 0.8681, 0.4784], ["O", "2a", 0, 0, 0.7568], ["O", "2b", 0.5, 0, 0.3414], ["O", "4c", 0.3729, 0.8729, 0.7972], ["O", "8d", 0.0806, 0.1985, 0.3296]], "relaxed_in": "r²SCAN", "starting_structure": "a measured one from the Crystallography Open Database"}, "values": {"stable_charges": null, "transition_levels": null, "formation_energy_with_fermi_level_at_valence_band_top_eV": null, "formation_energy_with_fermi_level_in_mid_gap_eV": null}, "ground_state": {"method": "r²SCAN", "program": "our DFT code", "energy_above_hull_meV_per_atom": 9, "magnetic_order": "none"}, "notes_on_the_results": {"notes": ["Charges from +2 to −2 were calculated, in a supercell of 52 atoms whose images lie 10.3 Å apart. There, at one mean-value k-point, away from Γ, VASP relaxed 14 defect structures with PBEsol, and then, with r²SCAN, the best at each charge that the defect held. A relaxation stops, often at its first step in the second functional, once it is predicted to gain under 4 meV more in the first or 8 meV in the second, and that gain is counted. One that runs out of steps may have up to 50 meV left. The size correction (after Kumagai and Oba) uses a static permittivity of 8 to 28 by axis. Of the seven sites that O has, only three were calculated.", "The band edges are HSE06's, by our DFT code, 5.6 eV apart. Aligned by the mean electrostatic potential, HSE06's valence-band top lies 0.79 eV below r²SCAN's, and its conduction-band bottom 0.35 eV above r²SCAN's, whose gap is 4.47 eV with the supercell's settings. Unless it is said below, a deep level stays put while those edges move, so its depth changes by that edge's shift.", "The defect's levels aren't settled, since at a charge of +1, −1 and −2 the whole cell rearranged. Started from the same rearrangement, the perfect supercell falls by 0.38 eV in PBEsol, so at the search's rough settings the crystal itself isn't stable.", "The study goes on without counting those runs of the defect, so none of the numbers below is settled. That leaves no calculated state at a charge of −1 and −2, though one there may be stable. It may lie far lower, so any formation energy below may be far too high, and any charge beyond those that were calculated is a guess. As the Fermi level rises through the gap, the defect's charge goes from +2 to 0. (+2/0) lies 1.61 eV above the valence-band top and 3.99 eV below the conduction-band bottom. It takes more than one electron at once (negative U), and there the charge +1 lies 0.17 eV higher.", "At a charge of +2, its 2 nearest Ge (at first 1.79 Å away) move about 0.3 Å outwards. At a charge of 0, its 2 nearest Ge (at first 1.79 Å away) move about 0.3 Å inwards.", "Formation energy, not settled: 0.97 eV with the Fermi level in mid-gap (−2.25 eV at the valence-band top and 0.97 eV at the conduction-band bottom), under the conditions of growth that favour the defect most, with a chemical potential, counted from the element at 0 K, of −2.81 eV for O, in equilibrium with elemental Ge, solid BaGeO₃ from OQMD and solid BaTiO₃ from the Materials Project. Under the conditions that favour it least, it costs 1.71 eV more. Where the energy is below zero, the defect would form until it had moved the Fermi level. These energies put the crystal 9 meV per atom above its competing phases of other formulas, which is within the functional's error, so it is taken as level with them, which narrows the chemical potentials' range or fixes them.", "At a charge of +2 the defect can capture an electron from the conduction-band bottom, which frees 3.83 eV. Its luminescence isn't settled, since its levels aren't, so these numbers are only for information. The atoms then move, by 5.8 amu^½ Å in mass-weighted distance, and give 2.16 eV to phonons, so the emission peaks at 1.67 eV. Of that relaxation, 0.53 eV is the correction for the cell's size, mostly for the ions' polarisation beyond it. The motion and its forces are only those within the cell. By the forces that set off that motion, the phonons' mean energy is 42 meV, and so the Huang–Rhys factor is 52. That makes the band 0.71 eV wide at half its height in the cold, and 0.86 eV at 300 K. The two states' parabolas cross 0.32 eV up, which is the classical barrier to capture without light. Any error in HSE06's gap passes into these energies. This capture is at the level (+2/+1), 1.78 eV above the valence-band top and 3.83 eV below the conduction-band bottom. That isn't among the levels above, since the state at a charge of +1 misses being stable by 0.17 eV where it comes nearest. In that state, with one unpaired electron and 92% of the atoms' spin on six O and two Ge, its 2 nearest Ge (at first 1.79 Å away) move about 0.1 Å inwards.", "At a charge of +1, −1 and −2 at least one starting structure didn't settle, or rearranged the whole cell, and is left out. It didn't settle on every site, so a lower one may have been missed.", "These further numbers aren't settled. States at a charge of +1, −1 and −2 aren't counted, since the whole cell rearranged. If they are counted, then by r²SCAN's own states, at +2, +1, 0, −1 and −2, (+2/+1) lies 0.50 eV above the valence-band top, (+1/0) lies 2.72 eV above the valence-band top, (0/−2) lies 1.56 eV below the conduction-band bottom and the uncounted state at a charge of −1 misses being stable by 0.23 eV. A rearranged cell's energy may include the 0.38 eV that the perfect supercell gains too.", "The remaining notes are on the crystal's structure and ground state.", "The crystal's relaxation began in space group Cmm2 with 26 atoms in the primitive cell, and ended within 0.03 Å of the higher symmetry of space group P4bm."]}, "run_times": {"this_property": ["Our DFT code, r²SCAN single point (26 atoms, 24 k-points): 22 s on 4 vCPUs (AMD EPYC).", "Our DFT code, r²SCAN single point (26 atoms, 90 k-points): 17 s on 16 vCPUs (AMD EPYC).", "Our DFT code, HSE06 single point with band energies (26 atoms, 16 k-points, bands at 5 k-points): 3.2 min on 16 vCPUs (AMD EPYC).", "Our DFT code, r²SCAN single point with band energies (26 atoms, 54 k-points, bands at 4 k-points): 34 s on 4 vCPUs (AMD EPYC).", "Our DFT code, r²SCAN DFPT Γ-point phonons, permittivity and Born charges with their ground state (26 atoms, 24 k-points): 15 min on 16 vCPUs (Intel Xeon).", "pydefect, finite-size charge corrections, 19 runs: 2 to 3 s each on 4 vCPUs, summing to 41 s.", "Its runs, timed or not, include those on the perfect crystal, and any on an element, but not those behind its hull of competing phases."]}}